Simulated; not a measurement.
{"formula": "KBaAsS3", "space_group": "P2_1/c", "property": "relaxed structure and formation energy", "method": {"name": "r²SCAN+rVV10", "program": "dft"}, "notes": ["A learned potential took the relaxation's first steps, and DFT finished it. No distortion of lower symmetry was looked for, except any that an order of spins or orbitals brings, so the crystal may be unstable against one.", "The hull is built from a list of measured and predicted phases of these elements, in the same method. Most of those were relaxed by a learned potential and then loosely by DFT, which in a few left the potential's cell as it was.", "A label such as S1 counts that element's sites, in the structure's order.", "The formation energy is relative to bcc K, bcc Ba, grey As and orthorhombic S₈.", "Our list of phases has no other structure of this formula, so none was compared.", "The gap in r²SCAN+rVV10 is typically 20 to 30% too narrow, by our tests."], "values": {"formation_energy_eV_per_atom": -1.391, "energy_above_hull_meV_per_atom": 0, "cohesive_energy_eV_per_atom": 3.96, "band_gap_eV": 2.39, "gap_is_direct": false, "least_direct_gap_eV": 2.44, "density_g_per_cm3": 3.44, "volume_Å3_per_atom": 27.93, "magnetic_order": "none", "dimensions_of_bonding": 3, "is_polar": false, "nearest_neighbours_Å": {"As–S": 2.24, "Ba–S": 3.14, "K–S": 3.16}, "neighbours": {"K": "7 S at 3.16 to 3.75 Å and 2 As at 3.65 and 3.75 Å [1 more As at 3.93 Å]", "Ba": "8 S at 3.14 to 3.42 Å", "As": "3 S (2 at 2.24 and 1 at 2.32 Å) and 2 K at 3.65 and 3.75 Å", "S1": "1 As at 2.24 Å, 2 Ba at 3.14 and 3.42 Å and 3 K (1 at 3.25, 1 at 3.49 and 1 at 3.75 Å)", "S2": "1 As at 2.24 Å, 3 K (1 at 3.16, 1 at 3.20 and 1 at 3.49 Å) and 2 Ba at 3.21 and 3.26 Å", "S3": "1 As at 2.32 Å, 4 Ba at 3.18 to 3.37 Å and 1 K at 3.33 Å"}, "shortest_distances_of_other_pairs_Å": {"Ba–As": 3.63, "K–K": 3.96}, "lowest_mixture_of_other_formulas": [{"formula": "Ba2As2S5", "space_group": "Pca2_1", "share_of_atoms": 0.5, "formation_energy_eV_per_atom": -1.307, "structure_is_from": "the Materials Project"}, {"formula": "K3AsS3", "space_group": "P2_13", "share_of_atoms": 0.389, "formation_energy_eV_per_atom": -1.13, "structure_is_from": "the Materials Project"}, {"formula": "BaS", "space_group": "Fm-3m", "share_of_atoms": 0.111, "formation_energy_eV_per_atom": -2.448, "structure_is_from": "the Materials Project"}], "energy_above_that_mixture_meV_per_atom": -26}, "structure": {"cell": {"a": 8.872, "b": 8.87, "c": 8.946, "beta": 107.76}, "sites": [["K", "4e", 0.0957, 0.0963, 0.207], ["Ba", "4e", 0.4223, 0.7179, 0.4663], ["As", "4e", 0.2537, 0.0374, 0.6416], ["S", "4e", 0.1482, 0.694, 0.1031], ["S", "4e", 0.2245, 0.0959, 0.8748], ["S", "4e", 0.4768, 0.012, 0.2777]], "relaxed_in": "r²SCAN+rVV10", "before_relaxation": {"source": "a guess, made by putting other elements into another crystal's structure, and relaxing or resizing it with learned potentials", "space_group": "P2_1/c", "cell": {"a": 9.155, "b": 8.964, "c": 9.037, "beta": 108.32}, "sites": [["K", "4e", 0.0841, 0.1127, 0.1974], ["Ba", "4e", 0.4254, 0.7192, 0.4719], ["As", "4e", 0.247, 0.0257, 0.6458], ["S", "4e", 0.1611, 0.7104, 0.1207], ["S", "4e", 0.2268, 0.0898, 0.8793], ["S", "4e", 0.4907, 0.0069, 0.2802]]}}, "notes_on_the_results": {"notes": ["Through its 8 S, Ba shares faces with 3 Ba and 1 As, edges with 1 Ba and 2 As, and corners with 4 Ba and 1 As. Through its 3 S, As shares a face with 1 Ba, edges with 2 Ba, and a corner with 1 Ba. That count leaves out K.", "No moments survive from a start with parallel spins.", "The band gap is indirect, from the zone-boundary point k = (0.5, 0, 0) to a point near k = (0.2, 0, 0.13). At their nearest, the two edges' k-points lie 0.21 Å⁻¹ apart. The least direct gap lies at a point near k = (0.3, 0.11, 0.17). Here k is in the reciprocal axes of the conventional cell."], "on_the_method": {"known_error": "On compounds with a large volume per atom in our tests, it missed measured formation enthalpies by 0.06 eV per atom and volumes by 1.7% on average. Its competing phases and elements may have used any of our builds. Put on one zero, their energies agreed within 0.13 meV per atom in nine of ten, but about one magnetic run in fifty ended in another state."}}, "run_times": {"relaxation_and_ground_state": ["The learned potential PET-MAD, first guess at the structure, which DFT may not use (24 atoms): 10 s on 4 vCPUs (AMD EPYC).", "r²SCAN+rVV10 single point, 2 runs (24 atoms): 15 s (72 k-points) and 18 s (16 k-points, spin-polarised) on 16 vCPUs.", "r²SCAN+rVV10 relaxation (24 atoms, 16 k-points, 7 steps): 27 s on 16 vCPUs (Intel Xeon).", "r²SCAN+rVV10 single point with band energies, 3 runs (24 atoms, 16 k-points): from 19 s (bands at 30 k-points) to 34 s (bands at 70 k-points) on 16 vCPUs (Intel Xeon), summing to 80 s.", "Together these used 38 vCPU-minutes."]}}